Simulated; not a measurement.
{"material": "amorphous Fe₄₉Co₂₇B₂₄", "nominal_atomic_percent": {"B": 24.0, "Co": 27.0, "Fe": 49.0}, "how_its_cells_were_made": "The learned potential PET-OMat-S 1.0 cooled 4 melts of about 100 atoms (starting temperature 2500 to 2700 K) at 69 to 76 K/ps, with its pressure corrected to DFT's, to 45% of their starting temperature, and then to 300 K in a few ps. VASP, in r²SCAN at one k-point, with collinear spin from a ferromagnetic start, then relaxed each glass's atoms and volume at 0 K. So fast a quench leaves more disorder than a real glass has, and the composition may really crystallise or unmix.", "cell": "Number 4 of 4. One cell's values scatter about the glass's.", "atoms_in_the_cell": {"B": 24, "Co": 28, "Fe": 50}, "structure": {"method": "A learned potential's quench, relaxed in r²SCAN by VASP.", "cubic_cell_side_angstrom": 10.062, "positions_angstrom": {"B": [[3.03, 6.37, 8.21], [1.99, 5.67, 4.59], [5.67, 5.12, 5.31], [4.61, 0.72, 5.63], [2.87, 1.78, 3.21], [6.47, 5.66, 8.6], [6.54, 0.41, 2.94], [6.29, 8.21, 6.58], [8.51, 5.14, 1.02], [0.98, 9.36, 3.4], [4.79, 4.18, 1.17], [9.3, 1.98, 2.72], [7.85, 8.12, 4.08], [5.78, 6.85, 2.68], [8.85, 9.0, 1.62], [2.38, 2.73, 7.11], [7.79, 2.96, 5.76], [2.32, 8.52, 6.06], [2.97, 7.74, 1.81], [8.44, 6.55, 4.89], [0.47, 7.35, 9.63], [8.42, 0.88, 9.29], [9.82, 5.99, 2.09], [0.86, 3.36, 0.19]], "Co": [[4.17, 6.09, 1.73], [0.28, 6.81, 5.9], [4.78, 1.14, 3.6], [0.74, 1.89, 6.44], [3.79, 4.4, 5.67], [3.08, 2.18, 5.22], [6.47, 1.59, 9.14], [0.43, 5.37, 0.27], [4.23, 0.5, 9.33], [0.61, 9.38, 5.42], [0.6, 3.61, 8.3], [5.27, 9.88, 7.36], [8.81, 7.19, 0.75], [2.44, 6.86, 10.03], [4.57, 8.23, 0.48], [9.49, 3.05, 4.55], [0.19, 3.89, 2.08], [7.53, 4.69, 4.81], [8.94, 7.62, 8.23], [7.34, 1.93, 3.93], [6.17, 7.66, 8.54], [1.64, 2.14, 1.57], [6.09, 2.54, 1.78], [1.79, 3.72, 3.78], [6.46, 9.63, 4.87], [2.68, 6.58, 6.28], [3.1, 4.41, 7.91], [5.57, 3.09, 4.93]], "Fe": [[4.42, 2.25, 7.24], [9.59, 9.26, 9.81], [4.09, 6.19, 4.15], [2.68, 4.36, 0.59], [7.99, 0.96, 1.38], [4.94, 6.25, 6.94], [4.6, 8.54, 3.08], [0.31, 0.35, 1.73], [1.87, 5.88, 2.45], [4.71, 3.19, 9.39], [2.82, 10.03, 4.6], [6.3, 7.04, 4.71], [8.75, 3.02, 0.13], [5.41, 0.22, 1.24], [7.15, 9.14, 10.02], [9.73, 7.66, 3.5], [7.59, 9.75, 7.7], [0.92, 1.34, 3.91], [9.16, 4.47, 6.56], [5.92, 4.81, 2.99], [8.79, 9.93, 3.57], [6.53, 1.51, 6.43], [7.44, 6.3, 6.8], [0.35, 1.43, 9.51], [6.32, 4.01, 7.25], [2.21, 7.74, 4.0], [4.35, 8.47, 5.6], [3.86, 2.03, 1.26], [8.74, 0.96, 5.66], [4.6, 5.71, 9.43], [8.52, 2.35, 7.76], [8.05, 3.71, 2.52], [7.83, 6.23, 2.84], [1.32, 8.21, 7.84], [8.54, 5.33, 8.87], [6.71, 4.22, 0.14], [8.5, 8.4, 5.96], [0.94, 8.02, 1.57], [1.41, 4.28, 6.01], [3.93, 3.62, 3.07], [2.53, 2.2, 9.16], [9.97, 0.05, 7.61], [3.83, 8.22, 8.17], [9.95, 5.31, 4.09], [6.98, 8.55, 2.32], [6.53, 6.54, 0.67], [2.1, 9.55, 9.79], [2.67, 0.36, 7.13], [2.73, 9.87, 2.18], [0.94, 5.86, 8.05]]}}, "density": {"method": "The volume that VASP's r²SCAN gave after the learned potential's quench.", "known_error": "Against 31 measured amorphous metals it was 3% high on average, and its root-mean-square error in a change was 9%.", "g_per_cm3": 7.66}}